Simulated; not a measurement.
{"formula": "Sb2Te3", "space_group": "R-3m", "property": "point defect", "of": {"defect": "V on Sb's site"}, "method": {"name": "r²SCAN+rVV10 supercell at one k-point, searched from several starting structures in PBEsol, corrected for its size, and set against HSE06's band edges, with the energies of the states that are stable or nearly so from a larger supercell of 95 atoms", "program": "VASP 6.6.1, with our DFT code for the band edges and the permittivity, and pydefect 0.10.1 for the correction", "known_error": "Twenty-nine levels of Ti to Cu, nearly all in tetrahedral semiconductors, were 0.2 eV from measured ones on average, but both in gaps of over 3.5 eV were 0.8 too high; formation energies were 0.5 eV off for Schottky and Frenkel pairs, nearly all in halides, and a like calculation of neutral oxygen vacancies was 0.8 eV off; those tests had no larger supercell."}, "notes": ["Where V has a partly filled d or f shell, its levels are less sure, since r²SCAN misplaces such a shell.", "Only the nearest neighbours are listed, so longer bonds may be left out.", "The remaining notes are on the crystal's structure and ground state.", "The ground state's two gaps alone don't show whether spin–orbit coupling has inverted the bands.", "Without spin–orbit coupling, a narrow gap in r²SCAN+rVV10 of a compound of Sb, Te, Hg or Tl can be too wide as well as too narrow.", "With spin–orbit coupling a gap in r²SCAN+rVV10 is usually too narrow, unless the bands are inverted, so it needn't be nearer the real one than the gap without."], "caution": "Some of these results are doubtful; see the notes after them.", "structure": {"cell": {"a": 4.284, "c": 30.999}, "sites": [["Sb", "6c", 0, 0, 0.3971], ["Te", "3a", 0, 0, 0], ["Te", "6c", 0, 0, 0.2148]], "relaxed_in": "r²SCAN+rVV10", "starting_structure": "a measured one from the Crystallography Open Database"}, "values": {"host_band_gap_eV": 0.43, "stable_charges": [0, -1], "further_charges_may_be_stable": true, "transition_levels": [{"charges": "0/-1", "above_valence_band_eV": null, "below_conduction_band_eV": null}], "formation_energy_with_fermi_level_at_valence_band_top_eV": {"0": null, "-1": 0.25}, "formation_energy_with_fermi_level_in_mid_gap_eV": 0.03, "growth_for_these_energies": {"favours_the_defect": "most", "chemical_potentials_from_elements_at_0_K_eV": {"V": -1.19, "Sb": 0.0}, "in_equilibrium_with": ["elemental Sb", "solid VTe₂ (structure by analogy)"]}, "unpaired_electrons": {"-1": 3}}, "ground_state": {"method": "r²SCAN+rVV10", "program": "our DFT code", "energy_above_hull_meV_per_atom": 0, "magnetic_order": "none"}, "notes_on_the_results": {"notes": ["Charges from +2 to −2 were calculated, in a supercell of 50 atoms whose images lie 11.3 Å apart. There, at one mean-value k-point, away from Γ, VASP relaxed 31 defect structures with PBEsol, and then, with r²SCAN+rVV10, the best at each charge that the defect held. A relaxation stops, often at its first step in the second functional, once it is predicted to gain under 4 meV more in the first or 8 meV in the second, and that gain is counted. One that runs out of steps may have up to 50 meV left. The size correction (after Kumagai and Oba) uses a static permittivity of 26 to over 200 by axis, from our DFT code's perturbation theory with r²SCAN. That functional gives this crystal a direct gap of only 0.31 eV, so the permittivity is a rough one, from a coarse k-mesh that avoids the points of high symmetry.", "Aligned by the mean electrostatic potential, HSE06's valence-band top lies 0.12 eV below r²SCAN+rVV10's, and its conduction-band bottom 0.04 eV above r²SCAN+rVV10's, whose gap is 0.28 eV with the supercell's settings. These values leave out spin–orbit coupling, which narrows the ground state's gap by 0.20 eV. Unless it is said below, a deep level stays put while those edges move, so its depth changes by that edge's shift.", "With r²SCAN+rVV10, VASP also relaxed the states that are stable or nearly so in a larger supercell, of 95 atoms whose images lie 14.9 Å apart, and corrected them likewise. That changed their energies by +0.07 eV at +1, −0.03 eV at 0 and −0.11 eV at −1. The results include those changes, while the structures and any other state's energy are the first cell's. Counting from the valence-band top, the first cell alone gave (0/−1) not settled. A still larger cell might move the formation energy by up to as much again, either way.", "The level (0/−1) isn't given: a further hole may well be held like the one before it, but this method can't show how deeply. It isn't known whether the defect can turn positive.", "At a charge of −1, with three unpaired electrons and 86% of the atoms' spin on one V, it has 6 Te at 2.83 to 2.92 Å, where Sb had 6 Te at 3.00 to 3.17 Å.", "These further numbers aren't settled. By r²SCAN+rVV10's own states, at +2, +1, 0, −1 and −2, (0/−1) lies 0.17 eV inside the valence band. A carrier in a wide orbital is counted from its band edge there, and moves with it from r²SCAN to HSE06. The energy of so spread a hole depends on the cell. At its one k-point, the perfect crystal's highest filled level lies 0.29 eV below the valence-band top.", "These numbers aren't settled, and are only for information. With the Fermi level at the valence-band top, the formation energy came out at 0.25 eV or less at a charge of 0. A bound isn't a run's energy, but that of the next charge with a weakly bound carrier added.", "With the Fermi level at the valence-band top, the formation energy is 1.20 eV at a charge of +2, 0.64 eV at +1 and 2.49 eV at −2. By these runs those charges are never stable, and in a larger cell the defect may not keep them.", "With the Fermi level less than 0.19 eV below the conduction-band bottom its energy is below zero, so it would form until it had pushed the Fermi level back.", "The remaining notes are on the crystal's structure and ground state.", "Learned potentials relaxed some other structures of this formula and put them higher, and DFT didn't calculate them, so one may still be lower."]}, "run_times": {"this_property": ["Our DFT code, r²SCAN single point, 2 runs (5 atoms): 3 s (64 k-points) and 5 s (338 k-points) on 4 vCPUs (AMD EPYC 9R45).", "Our DFT code, r²SCAN single point with band energies (5 atoms, 169 k-points, bands at 88 k-points): 3 s on 16 vCPUs (Intel Xeon).", "Our DFT code, r²SCAN single point with band energies, 4 runs (5 atoms): from 3 s (121 k-points, bands at 4 k-points) to 5 s (169 k-points, bands at 23 k-points) on 4 vCPUs, summing to 16 s.", "Our DFT code, HSE06 single point with band energies (5 atoms, 100 k-points, bands at 8 k-points): 64 s on 16 vCPUs (AMD EPYC).", "Our DFT code, r²SCAN DFPT permittivity and Born charges with their ground state (5 atoms, 50 k-points): 73 s on 4 vCPUs (AMD EPYC).", "Our DFT code, r²SCAN DFPT Γ-point phonons with their ground state (5 atoms, 50 k-points): 2.5 min on 4 vCPUs (AMD EPYC).", "pydefect, finite-size charge corrections, 27 runs: 2 to 3 s each on 4 vCPUs (AMD EPYC), summing to 70 s.", "Its runs, timed or not, include those on the perfect crystal, and any on an element, but not those behind its hull of competing phases."]}}